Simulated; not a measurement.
{"formula": "La3Ga5SnO14", "space_group": "P321", "property": "doping limits", "method": {"name": "r²SCAN supercells of the charged native defects, at one k-point, corrected for their size, and set against HSE06's band edges", "program": "VASP 6.6.1, with our DFT code for the band edges and the permittivity, and pydefect 0.10.1 for the correction", "known_error": "Where two crystals' limits differed by 0.75 eV or more, the one with the lower value had reached the higher measured carrier density in 26 of 26 p-type pairs, mostly against three oxides, and 36 of 47 n-type ones, and in wide gaps the limits can be too hopeful by 0.7 eV or more."}, "notes": ["A limit is the Fermi level at which the first of these native defects costs nothing, and says nothing of whether a dopant dissolves or is shallow.", "The remaining notes are on the crystal's structure and ground state.", "The gap in r²SCAN is typically 20 to 30% too narrow, by our tests."], "caution": "Some of these results are doubtful; see the notes after them.", "structure": {"cell": {"a": 8.281, "c": 5.167}, "sites": [["La", "3e", 0.4279, 0, 0], ["Ga", "2d", "1/3", "2/3", 0.4697], ["Ga", "3f", 0.7558, 0, 0.5], ["Sn", "1a", 0, 0, 0], ["O", "2d", "1/3", "2/3", 0.8191], ["O", "6g", 0.0828, 0.2266, 0.7585], ["O", "6g", 0.147, 0.6886, 0.3049]], "relaxed_in": "r²SCAN", "starting_structure": "a measured one from the Crystallography Open Database"}, "values": {"host_band_gap_eV": 5.18, "p_type_limit_above_valence_band_eV": 1.8, "n_type_limit_below_conduction_band_eV": 1.32, "growth_for_these_limits": "the best for each doping"}, "ground_state": {"method": "r²SCAN", "program": "our DFT code", "energy_above_hull_meV_per_atom": 0, "magnetic_order": "none"}, "notes_on_the_results": {"notes": ["By its imaginary polar vibration the perfect crystal would distort at 0 K, and these numbers are for the undistorted form.", "The limits are from vacancies of La, Ga, Sn and O; interstitial La, Ga, Sn and O; the antisites O on La, O on Ga, O on Sn, La on O, Ga on O, Sn on O, Sn on La, Sn on Ga, La on Sn, Ga on La and Ga on Sn. Net charges are in brackets, with any spin. With its electrons paired, each is taken at its usual charges, or, if it has none, at growing charges of both signs, up to one that is too great for it, and beyond 4 only as far as its ions' full charges lead. Unpaired electrons are tried where one of those states has a level for them. A listed state needn't be the defect's stable one anywhere in the gap, and at a high charge may include carriers that the host traps beside it. The supercell has 69 atoms, and its images lie 9.8 Å apart. There, at one mean-value k-point, away from Γ, VASP relaxed 196 defect structures with PBEsol, and then, with r²SCAN, each defect's best at each charge that it held. A relaxation stops, often at its first step in the second functional, once it is predicted to gain under 4 meV more in the first or 8 meV in the second, and that gain is counted. One that runs out of steps may have up to 50 meV left. The size correction (after Kumagai and Oba) uses a static permittivity taken as 19 to 112 by axis. In our DFT code's perturbation theory with r²SCAN a polar vibration is imaginary, at 20i cm⁻¹, so the crystal has no static permittivity of its own, and that vibration is taken as real and very soft.", "Aligned by the mean electrostatic potential, HSE06's valence-band top lies 0.77 eV below r²SCAN's, and its conduction-band bottom 0.30 eV above r²SCAN's, whose gap is 4.11 eV with the supercell's settings. These values leave out spin–orbit coupling, which hardly changes the ground state's gap. The chemical potentials are bounded by the crystal's competing phases, calculated in our DFT code with r²SCAN at 0 K, and by O₂ at 1000 K and 1 bar, with free energies from CODATA and the NIST-JANAF tables. Any lower form of its own formula is ignored.", "p-type limit: 1.80 eV, counted from the valence-band top into the gap. With the Fermi level there, Sn on Ga (+) costs nothing. This is in the growth that favours p-type doping most, with chemical potentials, counted from the elements at 0 K, of −7.97 eV for La, −3.57 eV for Ga, −3.73 eV for Sn and −1.10 eV for O, in equilibrium with O₂ gas at 1000 K and 1 bar, solid Ga₂O₃ from the Materials Project and solid La₃Ga₅O₁₂ from the Materials Project.", "In that growth, with the Fermi level at the valence-band top, the formation energies, in the order in which the donors would pin it, are −1.80 eV for Sn on Ga (+), −2.59 eV for the O vacancy (2+), −3.38 eV for interstitial Ga (3+), −4.86 eV for Ga on O (5+), −3.55 eV for interstitial Sn (4+), −4.43 eV for La on O (5+), −2.69 eV for Ga on O (4+, spin 1/2), −2.83 eV for Sn on O (5+, spin 1/2), −1.52 eV for interstitial La (3+), −1.71 eV for Sn on O (4+), −0.95 eV for Ga on O (3+), −0.61 eV for interstitial Sn (3+, spin 1/2), −0.61 eV for La on O (4+, spin 1/2), 0.18 eV for interstitial Ga (2+, spin 1/2), 0.40 eV for Sn on La (2+, spin 1/2), 1.14 eV for O on Ga (4+, spin 1/2), 0.29 eV for Sn on La (+), 1.53 eV for Sn on O (3+, spin 1/2), 1.66 eV for O on Ga (3+), 1.88 eV for La on O (3+), 1.53 eV for interstitial Sn (2+), 0.77 eV for the O vacancy (+, spin 1/2), 2.52 eV for O on Ga (2+, spin 1/2), 3.01 eV for Ga on O (2+, spin 1/2), 3.89 eV for Sn on O (2+), 5.46 eV for O on Sn (2+, spin 1), 5.78 eV for La on O (2+, spin 1/2), 2.94 eV for interstitial Ga (+), 4.10 eV for O on Ga (+, spin 1), 5.84 eV for interstitial Sn (+, spin 1/2), 6.00 eV for Ga on O (+), 6.33 eV for O on Sn (+, spin 3/2), 6.43 eV for O on La (+, spin 1), 7.79 eV for Sn on O (+, spin 1/2) and 9.80 eV for La on O (+). Where a defect costs more at a greater charge, by these energies it never takes that charge with the Fermi level in the gap. For a lower form of La on O (+), a lower form of La on O (3+), a lower form of Ga on O (5+) and Sn on O (6+) there is only a rough estimate from PBEsol, by which each would pin the Fermi level later. Sn on Ga (+) has 6 O at 1.97 to 2.28 Å, where Ga had 4 O at 1.85 Å.", "n-type limit: 1.32 eV, counted from the conduction-band bottom into the gap. With the Fermi level there, Ga on Sn (−) costs nothing. This is in the growth that favours n-type doping most, with chemical potentials, counted from the elements at 0 K, of −5.29 eV for La, −0.86 eV for Ga, 0.00 eV for Sn and −2.91 eV for O, in equilibrium with elemental Sn, solid Ga₂O₃ from the Materials Project and solid La₂Sn₂O₇ from the Materials Project.", "In that growth, with the Fermi level at the conduction-band bottom, the formation energies, in the order in which the acceptors would pin it, are −1.32 eV for Ga on Sn (−), −1.72 eV for interstitial O (2−), −2.76 eV for the Sn vacancy (4−), −2.06 eV for the La vacancy (3−), −1.85 eV for the Ga vacancy (3−), −2.58 eV for O on La (5−), −0.23 eV for Sn on La (−), −0.07 eV for Ga on La (2−), 0.16 eV for O on La (4−, spin 1/2), 0.44 eV for the Sn vacancy (3−, spin 1/2), 1.07 eV for O on Sn (4−), 0.32 eV for La on Sn (−), 1.23 eV for the Ga vacancy (2−, spin 1/2), 0.70 eV for Sn on Ga (−), 2.16 eV for O on La (3−), 3.18 eV for O on Sn (3−, spin 1/2), 3.21 eV for O on Ga (3−), 1.21 eV for interstitial O (−, spin 1/2), 1.33 eV for Ga on La (−, spin 1/2), 2.68 eV for the La vacancy (2−, spin 1/2), 4.55 eV for Ga on O (3−), 4.10 eV for Sn on O (2−), 4.44 eV for O on Ga (2−, spin 1/2), 4.72 eV for Ga on O (2−, spin 1/2), 4.88 eV for O on La (2−, spin 1/2), 6.48 eV for O on Sn (2−), 4.65 eV for Ga on O (−), 5.03 eV for Sn on O (−, spin 1/2), 7.53 eV for O on Ga (−), 8.16 eV for O on La (−) and 9.19 eV for O on Sn (−, spin 1/2). Where a defect costs more at a greater charge, by these energies it never takes that charge with the Fermi level in the gap. For a lower form of O on Ga (3−), O on Ga (5−), O on Sn (6−), La on O (−), La on O (3−), a lower form of Ga on O (−), a lower form of Ga on O (3−), a lower form of Sn on O (2−) and Sn on O (4−) there is only a rough estimate from PBEsol, by which each would pin the Fermi level later. Ga on Sn (−) has 6 O at 2.01 Å, where Sn had 6 O at 2.06 Å.", "HSE06 often falls short in a gap this wide. DD-RSH-CAM, a hybrid whose exact exchange follows the crystal's screening in r²SCAN, puts the band edges 6.6 eV apart, by our DFT code and without spin–orbit coupling. In oxides that is often 0.5 eV or more too wide. With its edges in place of HSE06's, the same defects would give a p-type limit of 2.85 eV and an n-type limit of 1.72 eV. In our tests on four oxides and nitrides, published n-type limits lay within about 0.2 eV of DD-RSH-CAM's, and three p-type ones between the two hybrids'.", "O on La (3+), O on La (2+) and O on Sn (4+) are left out, since each doesn't hold that charge here, and takes electrons from the valence band or from distant atoms. Interstitial La (2+), Ga on Sn (3−) and Ga on Sn (2−) are left out, since each doesn't hold that charge here, and gives electrons to the conduction band or to distant atoms. Whether a defect holds a charge was tested only in PBEsol or r²SCAN, so a state that is left out might be held with the Fermi level between r²SCAN's band edge and HSE06's. A hole or an electron in a wide orbital that is made of a band's own states is taken to move with that band's edge from r²SCAN to HSE06. The formation energies above include that change, which is 0.77 eV for Sn on La (2+, spin 1/2) and 0.77 eV for the La vacancy (2−, spin 1/2)."]}, "run_times": {"this_property": ["Our DFT code, r²SCAN single point (23 atoms, 36 k-points): 14 s on 4 vCPUs (AMD EPYC).", "Our DFT code, HSE06 single point with band energies (23 atoms, 36 k-points, bands at 1 k-point): 1.8 min on 16 vCPUs (AMD EPYC).", "Our DFT code, r²SCAN single point with band energies (23 atoms, 72 k-points, bands at 4 k-points): 20 s on 4 vCPUs (AMD EPYC).", "Our DFT code, r²SCAN DFPT Γ-point phonons, permittivity and Born charges with their ground state (23 atoms, 36 k-points, further k-points of its own for the field's response): 80 s on 16 vCPUs (AMD EPYC).", "pydefect, finite-size charge corrections, 266 runs: 2 to 4 s each on 4 vCPUs, summing to 12 min.", "Our DFT code, r²SCAN DFPT permittivity and Born charges with their ground state (23 atoms, 36 k-points, further k-points of its own for the field's response): 46 s on 4 vCPUs (AMD EPYC 9R45).", "Our DFT code, RPA@r²SCAN dielectric matrix at one q-point with its ground state (23 atoms, 2 k-points, 1,280 empty bands, 150 eV screening cutoff): 50 s on 16 vCPUs (Intel Xeon).", "Our DFT code, DD-RSH-CAM single point (23 atoms, 36 k-points): 2.9 min on 16 vCPUs (Intel Xeon).", "Our DFT code, DD-RSH-CAM's screened stand-in single point with band energies (23 atoms, 36 k-points, bands at 1 k-point): 2.0 min on 16 vCPUs (AMD EPYC).", "Its runs, timed or not, include those on the perfect crystal, and any on an element, but not those behind its hull of competing phases."]}}